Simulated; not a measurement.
{"formula": "Mg2Ir5GaB2", "space_group": "P4/mbm", "property": "Seebeck coefficient against doping and temperature", "of": {"carriers": "holes"}, "method": {"name": "Boltzmann equation at a constant relaxation time, on r²SCAN's bands with spin–orbit coupling", "program": "The DFT code and BoltzTraP2 26.3.1", "known_error": "In our tests on six undoped semimetals at 300 K, it had the wrong sign in four, and missed the measured coefficients by 9 to 177 μV/K. In later tests with the DFT code on ScAs and WSi₂, whose bands overlap by over 1 eV, it had the right signs, and missed their small coefficients by up to 7 μV/K. Our only test on a doped crystal whose bands overlap by over 0.1 eV in r²SCAN was Cu₃SbSe₄, which is really a semiconductor, and there it missed measured coefficients by up to 340 μV/K."}, "notes": ["Each mass is that of one parabolic band with as many holes and the same conductivity or Seebeck coefficient. Those are of the holes alone, and count the undoped crystal's own among them. The Seebeck mass is null where no such band was found.", "The values without an axis are for grains of all orientations side by side.", "While one sign of carrier conducts, the coefficient depends on how the relaxation time changes with energy, and not on its length. The second set of values has scattering in proportion to the density of states, which in doped crystals missed measurements by more, nearly always falling short, and sometimes had the wrong sign. Among undoped semimetals it had the measured sign in CoSi, NbP, NbAs, TaAs and ScAs, but on r²SCAN's bands not in Fe₂VAl.", "Doping only moves the Fermi level in the static crystal's bands, which is crude at 10²¹ per cm³. Phonon drag and polarons are left out, and whether the crystal can be so doped or so heated isn't calculated."], "caution": "Some of these results are doubtful; see the notes after them.", "values": {"seebeck_coefficient_microvolt_per_K": null}, "structure": {"cell": {"a": 9.399, "c": 2.926}, "sites": [["Mg", "4g", 0.1762, 0.6762, 0], ["Ir", "2c", 0, 0.5, 0.5], ["Ir", "8j", 0.0717, 0.2147, 0.5], ["Ga", "2a", 0, 0, 0], ["B", "4g", 0.3742, 0.8742, 0]], "relaxed_in": "r²SCAN", "starting_structure": "a calculated one from the Materials Project"}, "ground_state": {"method": "r²SCAN", "program": "dft", "energy_above_hull_meV_per_atom": 0, "magnetic_order": "none"}, "notes_on_the_results": {"notes": ["The interpolation puts a band edge 43 meV beyond every calculated level, which is more than our check allows. So the figures are only a guide, and aren't counted as this crystal's values.", "The undoped crystal's own electrons and holes change the coefficient by 10 μV/K or more up to 10²¹ per cm³ at 300 K, up to 10²¹ at 600 K and up to 10²¹ at 900 K, and the second set's often at heavier doping and lower temperature too. Those values hang on the overlap, and on giving electrons and holes the same relaxation time. r²SCAN can close a real gap.", "The bands have an overlap of 1.81 eV, against an overlap of 1.90 eV without spin–orbit coupling. A narrow gap or an overlap can change much with the method, and these results with it.", "Within 0.3 eV of their top, the valence bands have maxima at a point near k = (0, 0, 0.48) (2 valleys), at a point near k = (0.29, 0.29, 0.5) (4 valleys, 0.02 eV lower), at Z (one valley, 0.09 eV lower) and at a point near k = (0.25, 0.19, 0.5) (4 valleys, 0.29 eV lower). Here k is in the reciprocal axes of the conventional cell. Valleys with a barrier of under 15 meV between them count as one.", "BoltzTraP2 interpolated the bands from 656 k-points that symmetry leaves distinct, and misses further points in and around the overlap by about 5 meV.", "If the real crystal has a gap, even HSE06 may leave it too narrow or closed, since the structure was relaxed without one, which can move the bonds that set it.", "The undoped values hang on the overlap, and the coefficient above all on the assumption that electrons and holes have the same relaxation time. At 300, 600 and 900 K the two sets disagree even in its sign, so the bands alone don't settle it.", "The highest power factor is sought among the dopings of 10¹⁷ to 10²¹ per cm³ that give the coefficient the carriers' own sign, and leave the Fermi level within 0.5 eV of the overlap. At 300, 600 and 900 K it is still rising at one of those limits. At 300, 600 and 900 K its coefficient is under 100 μV/K in size, so the carriers' own conduction of heat would leave a poor thermoelectric."]}, "run_times": {"this_property": ["r²SCAN+SOC single point with band energies, 6 runs (20 atoms, 224 k-points): from 33 s (bands at 27 k-points) to 1.7 min (bands at 131 k-points) on 16 vCPUs (AMD EPYC), summing to 7.5 min.", "BoltzTraP2, band interpolation and Boltzmann transport (20 atoms, 28 bands, 656 irreducible k-points): 14 s on 4 vCPUs (AMD EPYC).", "BoltzTraP2, band interpolation and search for valleys (20 atoms, 28 bands, 656 irreducible k-points): 8 s on 4 vCPUs (AMD EPYC).", "Together these used 2.0 vCPU-hours."]}}